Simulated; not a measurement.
{"material": "amorphous SiO₂/largely crystalline HfO₂ with an oxide layer of 75% Lu and 25% Ti", "family": "dipole layers between amorphous silica and largely crystalline hafnia", "design": {"dopant": "Lu", "codopant": "Ti", "share": 25}, "added_cations_1e14_per_cm2": {"Lu": 5.44, "Ti": 1.81}, "method": "Learned potentials made this structure. NEP89 quenched the two films, and PET-MAD relaxed them, and then, with every mass set to 25 u, melted the middle of the stack at 5000 K, held it at 3200 K for 4.5 ps, cooled it to 1400 K in 9 ps and then to 100 K, and relaxed it. r²SCAN at 500 eV (PAW, Γ point, dipole correction) then relaxed it for up to 12 steps, towards 0.12 eV/Å. Atoms tagged 0 stayed where the potentials put them, and those tagged 2 moved as one body. The undoped stacks' and crystalline oxides' values were calculated beforehand in the DFT code, with the same PAW files. A threshold shift is the vacuum step of a blank, which is the same stack with a layer of HfO₂, less this stack's.", "check_against_measurements": "This method missed its check: for six elements, differences between mean shifts were 0.32 V off, where 0.25 was allowed and predicting no change gives 0.44. That supports a large change's direction, and not its size. The other quantities are unchecked. No measured shift was compared for Lu. Measured with Ti alone, in other stacks: about +0.25 V for 1 nm of its oxide (Maeng et al., Applied Physics Letters 96, 082905, 2010).", "limits": "There is no silicon channel, gate metal or fixed charge, and the layer was put at the interface by hand. The potentials have no explicit long-range electrostatics. PET-MAD's energies favour large dipoles more than r²SCAN's do, so it probably exaggerates differences between layers. The slab's free faces can set its gap. The melt's height is fixed by an assumed volume for each oxide, which the added thickness mostly repeats.", "note": "This is one small glass. Its step scatters from glass to glass by 0.6 to 1.2 V, depending on the layer, so only the mean of many is a prediction. A state's shares are as the DFT code divides it among the atoms, and another division would give other shares.", "zero_of_the_shifts": "The blank only adds HfO₂ to HfO₂, which should shift nothing, yet its vacuum step lies 0.26 ± 0.05 V from that of the stack with no layer, for an unknown cause. So the zero of these shifts is unsure by about that much, and those from the blank were mostly more negative than the measured ones. This layer's mean shift is negative from the blank and positive from the stack with no layer, so the calculation doesn't show which way it moves a threshold.", "threshold_shift_of_all_cells_V": {"mean": -0.221, "standard_error": 0.071, "cells": 128, "mean_from_the_stack_with_no_layer": 0.044}, "r2SCAN": {"vacuum_step_hafnia_less_silica_eV": -0.666, "slab_gap_eV": 3.358, "highest_filled_state_shares": {"O": 0.83, "Si": 0.0, "Hf": 0.03, "Lu": 0.13, "Ti": 0.0}, "lowest_empty_state_shares": {"O": 0.24, "Si": 0.01, "Hf": 0.02, "Lu": 0.03, "Ti": 0.7}, "threshold_shift_V": -0.3, "largest_force_left_eV_per_angstrom": 0.113, "dopants": {"Lu": {"effective_coordination_number": 4.84, "oxygen_bond_angstrom": 2.187, "share_of_its_oxygens_on_Si": 0.6, "share_of_its_oxygens_on_Hf": 0.48}, "Ti": {"effective_coordination_number": 4.24, "oxygen_bond_angstrom": 1.868, "share_of_its_oxygens_on_Si": 0.11, "share_of_its_oxygens_on_Hf": 0.78}}, "Si_O_Si_bridges": 37, "oxygens_on_one_Si": 22, "O_O_bonds": 0}, "HSE06_on_that_structure": {"vacuum_step_hafnia_less_silica_eV": -0.747, "slab_gap_eV": 4.725}, "structure_from_the_learned_potentials": {"cell_angstrom": [10.5, 10.5, 29.0], "elements": "O Si Si Si O O O Si O O O O O O O Si O O Si Si O O Si O O Si O O Si O Si O Si O Si O O O Si O O O O O Si Si O O O Si O O O O Si O O Si O O O O O Si O Si O Si Si Si O O O O Hf O O O Hf Hf O Hf O Hf Hf O O Hf O O O O Hf O O O O Hf Hf O O O Hf O O Hf O O O O Hf O Hf Hf O O Hf Hf Hf O O O O O O O O O Hf O O Hf Hf Hf Hf O O O O Hf O O O O O Lu O O O O O O O O Ti O O O Lu O Lu Lu Lu Ti Lu", "tags": "000101011001010100111011011100010111100000010000100101010111101011000101121212111112222212121112122222221121222112121211212212111121221211222111111111111111111111111", "positions_angstrom": [[7.743, 0.365, 5.548], [9.655, 6.299, 8.166], [7.18, 1.645, 6.423], [8.634, 6.35, 10.942], [1.966, 5.513, 5.75], [4.717, 6.508, 9.687], [10.245, 7.582, 7.381], [2.822, 2.532, 14.258], [2.11, 1.425, 11.127], [6.762, 8.245, 5.353], [7.498, 1.3, 8.001], [10.092, 2.056, 10.773], [8.402, 5.485, 7.516], [5.43, 1.266, 11.119], [0.429, 5.288, 8.088], [9.382, 1.779, 12.249], [3.124, 0.401, 6.774], [3.268, 7.054, 7.512], [0.51, 9.072, 15.402], [5.716, 5.964, 10.865], [7.221, 5.882, 10.281], [9.973, 4.476, 5.796], [6.917, 8.088, 12.677], [5.766, 7.017, 12.153], [5.882, 6.712, 7.34], [8.591, 4.365, 14.13], [8.293, 7.616, 11.926], [7.319, 10.142, 10.076], [1.796, 0.036, 7.644], [5.55, 1.588, 6.223], [4.544, 6.226, 8.098], [0.734, 4.291, 16.391], [3.195, 3.532, 8.19], [9.519, 6.953, 9.652], [4.946, 2.664, 16.336], [9.299, 3.162, 13.167], [0.608, 4.085, 20.059], [1.057, 1.199, 8.538], [6.973, 10.341, 8.549], [4.412, 6.795, 5.214], [4.245, 4.676, 7.716], [9.366, 8.758, 5.362], [4.045, 2.17, 8.299], [5.183, 4.588, 11.474], [7.913, 9.271, 5.942], [8.308, 4.665, 6.118], [7.144, 5.593, 5.315], [2.264, 9.379, 8.689], [2.775, 1.983, 18.33], [2.872, 6.86, 5.934], [5.365, 10.351, 8.191], [5.583, 1.182, 16.483], [7.734, 9.245, 7.591], [1.289, 3.046, 14.151], [6.051, 6.814, 5.729], [2.799, 3.808, 9.719], [7.751, 3.126, 6.092], [6.69, 0.367, 11.415], [3.046, 5.881, 18.07], [0.623, 0.113, 15.856], [0.191, 2.238, 17.966], [1.903, 3.441, 7.178], [9.528, 5.178, 11.491], [0.908, 4.65, 6.655], [0.494, 10.072, 10.706], [8.119, 8.673, 15.413], [0.64, 10.018, 6.673], [0.274, 8.526, 6.182], [4.538, 0.976, 7.341], [0.806, 1.11, 10.16], [1.712, 7.989, 5.544], [7.89, 1.238, 12.085], [8.202, 7.464, 16.514], [2.088, 5.794, 21.965], [9.56, 2.122, 19.532], [10.061, 2.299, 21.758], [3.182, 9.395, 18.131], [2.089, 9.294, 21.968], [4.326, 2.302, 19.697], [4.643, 9.258, 19.62], [5.136, 3.146, 17.924], [7.137, 7.343, 18.318], [7.271, 4.969, 13.546], [3.554, 9.293, 23.365], [6.219, 0.55, 22.263], [7.334, 2.301, 21.966], [4.806, 5.799, 21.781], [6.219, 7.548, 22.264], [5.9, 5.794, 18.166], [4.849, 0.547, 23.738], [5.647, 3.767, 15.433], [7.665, 4.05, 23.782], [9.766, 5.646, 19.719], [3.649, 6.496, 13.904], [8.701, 7.589, 19.549], [7.331, 9.3, 21.969], [9.557, 8.784, 14.698], [3.554, 2.293, 23.365], [8.811, 2.298, 23.346], [10.103, 7.549, 23.713], [7.663, 0.551, 23.781], [10.06, 5.798, 21.758], [3.553, 5.793, 23.363], [4.806, 9.299, 21.782], [1.53, 8.879, 14.068], [1.664, 0.01, 12.668], [2.406, 7.543, 23.782], [3.316, 0.4, 20.137], [2.406, 4.043, 23.781], [4.85, 7.545, 23.739], [0.974, 0.544, 22.246], [0.469, 6.03, 18.174], [7.058, 4.036, 18.476], [0.974, 4.043, 22.244], [10.366, 0.815, 13.09], [2.406, 0.543, 23.786], [4.412, 5.776, 19.627], [8.811, 5.797, 23.346], [9.964, 5.77, 16.379], [8.569, 3.93, 19.905], [10.105, 4.045, 23.714], [0.735, 7.516, 20.144], [10.102, 0.548, 23.714], [4.85, 4.047, 23.74], [5.963, 7.538, 20.125], [4.807, 2.3, 21.783], [0.623, 0.6, 20.133], [0.796, 7.686, 16.291], [9.899, 9.26, 19.725], [3.423, 7.584, 19.871], [2.089, 2.292, 21.968], [1.926, 7.587, 18.397], [0.974, 7.544, 22.244], [8.81, 9.298, 23.346], [6.933, 0.457, 17.751], [7.333, 5.799, 21.967], [3.36, 4.059, 19.937], [7.886, 2.264, 18.051], [7.664, 7.548, 23.78], [6.219, 4.049, 22.264], [10.059, 9.298, 21.758], [8.502, 5.472, 17.955], [6.098, 9.059, 18.083], [8.618, 0.212, 19.249], [1.486, 6.566, 12.008], [5.173, 4.944, 13.734], [5.808, 0.669, 19.68], [3.373, 2.642, 15.794], [7.842, 10.046, 16.215], [6.403, 9.574, 12.344], [7.067, 8.11, 14.289], [3.65, 3.434, 13.184], [0.741, 9.379, 18.321], [9.836, 5.522, 14.236], [2.524, 7.548, 13.094], [5.926, 3.998, 20.147], [8.743, 3.813, 15.654], [2.938, 0.996, 13.749], [10.458, 2.292, 15.822], [2.716, 8.901, 11.785], [1.416, 8.279, 10.16], [1.833, 4.018, 18.26], [0.602, 4.727, 12.721], [2.069, 0.345, 18.766], [3.973, 2.75, 11.123]]}, "structure_after_r2SCAN": {"cell_angstrom": [10.5, 10.5, 29.0], "elements": "O Si Si Si O O O Si O O O O O O O Si O O Si Si O O Si O O Si O O Si O Si O Si O Si O O O Si O O O O O Si Si O O O Si O O O O Si O O Si O O O O O Si O Si O Si Si Si O O O O Hf O O O Hf Hf O Hf O Hf Hf O O Hf O O O O Hf O O O O Hf Hf O O O Hf O O Hf O O O O Hf O Hf Hf O O Hf Hf Hf O O O O O O O O O Hf O O Hf Hf Hf Hf O O O O Hf O O O O O Lu O O O O O O O O Ti O O O Lu O Lu Lu Lu Ti Lu", "tags": "000101011001010100111011011100010111100000010000100101010111101011000101121212111112222212121112122222221121222112121211212212111121221211222111111111111111111111111", "positions_angstrom": [[7.743, 0.365, 5.548], [9.655, 6.299, 8.166], [7.18, 1.645, 6.423], [8.557, 6.265, 10.9], [1.966, 5.513, 5.75], [4.668, 6.47, 9.688], [10.245, 7.582, 7.381], [2.691, 2.33, 14.137], [2.046, 1.312, 11.118], [6.762, 8.245, 5.353], [7.498, 1.3, 8.001], [10.005, 1.864, 10.722], [8.402, 5.485, 7.516], [5.393, 1.17, 11.079], [0.429, 5.288, 8.088], [9.306, 1.583, 12.191], [3.124, 0.401, 6.774], [3.268, 7.054, 7.512], [0.399, 8.781, 15.329], [5.643, 5.848, 10.852], [7.145, 5.768, 10.256], [9.973, 4.476, 5.796], [6.802, 7.954, 12.642], [5.656, 6.883, 12.136], [5.882, 6.712, 7.34], [8.486, 4.156, 13.963], [8.194, 7.493, 11.915], [7.314, 10.077, 10.063], [1.796, 0.036, 7.644], [5.55, 1.588, 6.223], [4.544, 6.226, 8.098], [0.521, 3.965, 16.248], [3.195, 3.532, 8.19], [9.443, 6.931, 9.639], [4.735, 2.348, 16.215], [9.212, 3.018, 12.982], [0.196, 3.701, 19.917], [1.057, 1.199, 8.538], [6.973, 10.341, 8.549], [4.412, 6.795, 5.214], [4.245, 4.676, 7.716], [9.366, 8.758, 5.362], [4.045, 2.17, 8.299], [5.083, 4.472, 11.433], [7.913, 9.271, 5.942], [8.308, 4.665, 6.118], [7.144, 5.593, 5.315], [2.264, 9.379, 8.689], [2.414, 1.611, 18.162], [2.872, 6.86, 5.934], [5.365, 10.351, 8.191], [5.354, 0.859, 16.286], [7.734, 9.245, 7.591], [1.167, 2.831, 13.986], [6.051, 6.814, 5.729], [2.754, 3.795, 9.703], [7.751, 3.126, 6.092], [6.617, 0.231, 11.401], [2.702, 5.524, 17.943], [0.577, -0.185, 15.796], [-0.187, 1.93, 17.807], [1.903, 3.441, 7.178], [9.481, 5.086, 11.378], [0.908, 4.65, 6.655], [0.477, 9.93, 10.66], [7.99, 8.421, 15.382], [0.64, 10.018, 6.673], [0.274, 8.526, 6.182], [4.538, 0.976, 7.341], [0.771, 0.985, 10.139], [1.712, 7.989, 5.544], [7.814, 1.038, 12.137], [8.025, 7.17, 16.432], [1.658, 5.418, 21.819], [9.194, 1.794, 19.385], [9.631, 1.923, 21.612], [2.822, 9.022, 17.972], [1.659, 8.919, 21.822], [3.941, 1.926, 19.558], [4.266, 8.886, 19.464], [4.817, 2.75, 17.818], [6.782, 6.995, 18.15], [7.155, 4.782, 13.432], [3.124, 8.917, 23.219], [5.789, 0.174, 22.117], [6.904, 1.926, 21.82], [4.376, 5.424, 21.635], [5.789, 7.172, 22.118], [5.554, 5.443, 18.022], [4.419, 0.171, 23.592], [5.508, 3.5, 15.415], [7.234, 3.674, 23.636], [9.382, 5.297, 19.573], [3.566, 6.314, 13.92], [8.309, 7.225, 19.406], [6.901, 8.924, 21.822], [9.421, 8.559, 14.656], [3.124, 1.917, 23.219], [8.381, 1.922, 23.2], [9.673, 7.173, 23.567], [7.233, 0.175, 23.635], [9.63, 5.422, 21.612], [3.123, 5.418, 23.217], [4.376, 8.923, 21.636], [1.402, 8.635, 13.968], [1.577, -0.196, 12.631], [1.976, 7.167, 23.636], [2.918, 0.021, 19.977], [1.976, 3.668, 23.635], [4.42, 7.169, 23.593], [0.544, 0.168, 22.1], [0.125, 5.681, 18.048], [6.707, 3.69, 18.354], [0.544, 3.667, 22.098], [10.279, 0.64, 13.074], [1.976, 0.167, 23.64], [4.056, 5.414, 19.484], [8.381, 5.421, 23.2], [9.701, 5.409, 16.26], [8.173, 3.599, 19.792], [9.674, 3.669, 23.568], [0.333, 7.151, 20.003], [9.672, 0.172, 23.568], [4.42, 3.671, 23.594], [5.576, 7.166, 19.961], [4.377, 1.924, 21.636], [0.234, 0.241, 19.973], [0.66, 7.37, 16.168], [9.51, 8.902, 19.581], [3.047, 7.227, 19.748], [1.659, 1.916, 21.822], [1.58, 7.229, 18.271], [0.544, 7.169, 22.098], [8.38, 8.922, 23.2], [6.608, 0.117, 17.661], [6.903, 5.423, 21.821], [2.99, 3.687, 19.794], [7.544, 1.928, 17.938], [7.234, 7.172, 23.634], [5.789, 3.673, 22.118], [9.629, 8.922, 21.612], [8.161, 5.095, 17.787], [5.75, 8.709, 17.93], [8.233, -0.134, 19.148], [1.493, 6.373, 11.929], [5.07, 4.74, 13.731], [5.422, 0.299, 19.549], [3.175, 2.414, 15.684], [7.682, 9.762, 16.21], [6.267, 9.421, 12.274], [6.914, 7.95, 14.247], [3.559, 3.258, 13.122], [0.354, 9.002, 18.18], [9.715, 5.305, 14.115], [2.496, 7.359, 13.036], [5.53, 3.649, 20.01], [8.588, 3.542, 15.465], [2.866, 0.788, 13.665], [10.295, 1.994, 15.651], [2.684, 8.746, 11.743], [1.464, 8.15, 10.086], [1.482, 3.653, 18.166], [0.543, 4.546, 12.598], [1.69, -0.029, 18.594], [3.907, 2.626, 11.059]]}, "run_times": ["melt and quench of 2 cells with the learned potential PET-MAD, 64 runs (165 atoms): 2,186 to 5,502 s each on 4 vCPUs (AMD EPYC, Intel Xeon).", "r²SCAN relaxation, 128 runs (165 atoms): 105 to 862 s each on 16 vCPUs (AMD EPYC, Intel Xeon).", "HSE06 single point, 4 runs (165 atoms): 472 to 562 s each on 16 vCPUs (AMD EPYC)."]}